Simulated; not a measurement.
{"formula": "Hf(HPO4)2·H2O", "space_group": "P2_1/c", "property": "phonon spectrum", "method": {"name": "harmonic phonons by finite displacements in r²SCAN+rVV10", "program": "The DFT code for the forces and phonopy 4.13 for the interpolation, with our own scripts for the force constants and sums", "known_error": "In our tests of r²SCAN on insulators without moments, the highest optical frequency at Γ, without any longitudinal shift, was typically 1.3% from the measured one (91 crystals) and the entropy at 298 K 1.2% (62), with nine in ten within about 6 and 4%, but one soft polar mode was 30% too low."}, "notes": ["The force constants are from frozen waves at 8 distinct wavevectors, on a superlattice that is at least 10 Å across.", "The LO–TO splitting is from Born charges and ε∞ found by perturbation theory with r²SCAN.", "The sums over the modes are given whether or not the crystal survives to each temperature, and leave out anharmonicity and thermal expansion.", "An instability between the calculated wavevectors could be missed, as could a weak one to a uniform strain.", "The Debye temperature is that of a Debye spectrum with the same mean frequency, and can lie far from the usual one, which rests on the sound waves.", "Wavevectors q are in the reciprocal axes of the conventional cell.", "The values leave out spin–orbit coupling.", "The remaining notes are on the crystal's structure and ground state.", "The gap in r²SCAN+rVV10 is typically 20 to 30% too narrow, by our tests."], "caution": "Some of these results are doubtful; see the notes after them.", "structure": {"cell": {"a": 8.872, "b": 5.125, "c": 16.065, "beta": 111.76}, "sites": [["Hf", "4e", 0.2412, 0.2498, 0.4892], ["H", "4e", 0.16, 0.1012, 0.2437], ["H", "4e", 0.2073, 0.6189, 0.2508], ["H", "4e", 0.3251, 0.77, 0.3305], ["H", "4e", 0.4286, 0.7416, 0.7302], ["P", "4e", -0.0057, 0.7502, 0.3845], ["P", "4e", 0.4779, 0.757, 0.6074], ["O", "4e", 0.0476, 0.0296, 0.9112], ["O", "4e", 0.0933, 0.2416, 0.7207], ["O", "4e", 0.1243, 0.1554, 0.5737], ["O", "4e", 0.138, 0.5642, 0.9068], ["O", "4e", 0.2719, 0.722, 0.7658], ["O", "4e", 0.3336, 0.5785, 0.5622], ["O", "4e", 0.3704, 0.1668, 0.908], ["O", "4e", 0.437, 0.0377, 0.5737], ["O", "4e", 0.4769, 0.2459, 0.7893]], "relaxed_in": "r²SCAN+rVV10", "starting_structure": "a calculated one from the Materials Project"}, "values": {"has_imaginary_modes": false, "highest_frequency_cm-1": 3725, "optical_frequencies_at_gamma_cm-1": [40, 43, 49, 55, 63, 70, 71, 91, 94, 104, 106, 109, 112, 113, 118, 119, 133, 138, 138, 138, 144, 144, 146, 152, 153, 154, 154, 158, 162, 163, 164, 166, 167, 172, 174, 175, 176, 176, 178, 185, 190, 192, 198, 201, 204, 217, 218, 219, 220, 224, 225, 225, 230, 232, 235, 239, 241, 256, 260, 262, 271, 304, 306, 318, 325, 327, 332, 333, 349, 357, 358, 360, 366, 373, 375, 381, 390, 392, 394, 397, 398, 404, 404, 418, 420, 420, 421, 422, 423, 477, 481, 483, 487, 497, 498, 506, 508, 516, 528, 533, 534, 547, 548, 551, 552, 577, 580, 584, 585, 588, 592, 598, 599, 600, 601, 606, 606, 608, 609, 617, 622, 704, 704, 710, 711, 800, 800, 857, 857, 936, 936, 941, 948, 968, 978, 981, 984, 1035, 1038, 1043, 1043, 1043, 1046, 1052, 1055, 1058, 1065, 1070, 1073, 1075, 1078, 1078, 1082, 1082, 1082, 1085, 1126, 1138, 1143, 1187, 1188, 1198, 1201, 1214, 1227, 1245, 1255, 1271, 1281, 1638, 1640, 1640, 1641, 3099, 3100, 3119, 3130, 3367, 3368, 3372, 3381, 3625, 3625, 3626, 3627, 3720, 3721, 3721, 3725], "frequencies_at_zone_boundary_cm-1": {"q = (0, 0, 1/2)": [27, 27, 28, 28, 33, 33, 60, 60, 71, 71, 92, 92, 104, 104, 110, 110, 118, 118, 125, 125, 135, 135, 144, 144, 150, 150, 152, 152, 153, 153, 157, 157, 165, 165, 166, 166, 174, 174, 178, 178, 179, 179, 187, 187, 195, 195, 201, 201, 217, 217, 220, 220, 225, 225, 227, 227, 233, 233, 241, 241, 258, 258, 269, 269, 305, 305, 323, 323, 332, 332, 350, 350, 358, 358, 363, 363, 374, 374, 385, 385, 394, 394, 398, 398, 404, 404, 418, 418, 421, 421, 423, 423, 479, 479, 487, 487, 500, 500, 513, 513, 530, 530, 536, 536, 547, 547, 552, 552, 578, 578, 584, 584, 590, 590, 598, 598, 602, 602, 606, 606, 608, 608, 620, 620, 704, 704, 711, 711, 800, 800, 857, 857, 938, 938, 947, 947, 974, 974, 983, 983, 1038, 1038, 1044, 1044, 1048, 1048, 1055, 1055, 1065, 1065, 1074, 1074, 1078, 1078, 1082, 1082, 1085, 1085, 1129, 1129, 1141, 1141, 1192, 1192, 1200, 1200, 1222, 1222, 1248, 1248, 1282, 1282, 1639, 1639, 1642, 1642, 3100, 3100, 3129, 3129, 3368, 3368, 3381, 3381, 3625, 3625, 3627, 3627, 3721, 3721, 3725, 3725], "q = (1/2, 0, 0)": [36, 39, 49, 50, 54, 57, 58, 59, 78, 79, 81, 82, 97, 104, 109, 111, 119, 119, 122, 128, 131, 136, 138, 141, 142, 148, 149, 152, 152, 156, 159, 160, 162, 163, 165, 173, 173, 173, 176, 177, 178, 182, 183, 190, 200, 201, 207, 211, 212, 215, 218, 219, 225, 227, 228, 232, 233, 237, 242, 260, 266, 266, 276, 277, 308, 310, 312, 314, 322, 327, 330, 335, 354, 357, 366, 368, 373, 376, 386, 387, 395, 399, 399, 403, 403, 407, 416, 416, 420, 423, 424, 426, 477, 482, 491, 497, 502, 506, 510, 517, 518, 518, 520, 524, 541, 545, 548, 551, 578, 581, 584, 586, 592, 593, 594, 596, 603, 605, 606, 609, 610, 613, 617, 622, 706, 708, 724, 728, 794, 796, 859, 861, 936, 937, 942, 945, 967, 974, 981, 984, 1037, 1037, 1038, 1044, 1046, 1050, 1055, 1058, 1059, 1064, 1069, 1072, 1076, 1078, 1079, 1080, 1096, 1098, 1114, 1118, 1170, 1185, 1187, 1189, 1202, 1213, 1218, 1221, 1245, 1254, 1269, 1290, 1638, 1639, 1639, 1644, 3095, 3099, 3137, 3153, 3368, 3370, 3374, 3375, 3625, 3625, 3627, 3628, 3720, 3721, 3722, 3722], "q = (1/2, 0, 1/2)": [42, 42, 45, 45, 53, 53, 61, 61, 78, 78, 82, 82, 103, 103, 107, 107, 118, 118, 129, 129, 130, 130, 142, 142, 144, 144, 149, 149, 157, 157, 160, 160, 163, 163, 166, 166, 175, 175, 176, 176, 180, 180, 185, 185, 201, 201, 209, 209, 214, 214, 220, 220, 225, 225, 228, 228, 236, 236, 253, 253, 263, 263, 277, 277, 307, 307, 318, 318, 321, 321, 333, 333, 356, 356, 367, 367, 375, 375, 388, 388, 395, 395, 401, 401, 404, 404, 417, 417, 422, 422, 424, 424, 478, 478, 493, 493, 506, 506, 513, 513, 518, 518, 523, 523, 543, 543, 549, 549, 579, 579, 587, 587, 590, 590, 597, 597, 604, 604, 607, 607, 611, 611, 620, 620, 707, 707, 726, 726, 795, 795, 860, 860, 936, 936, 944, 944, 971, 971, 982, 982, 1037, 1037, 1042, 1042, 1046, 1046, 1058, 1058, 1061, 1061, 1072, 1072, 1077, 1077, 1078, 1078, 1097, 1097, 1116, 1116, 1174, 1174, 1191, 1191, 1206, 1206, 1224, 1224, 1248, 1248, 1279, 1279, 1638, 1638, 1642, 1642, 3096, 3096, 3148, 3148, 3368, 3368, 3374, 3374, 3624, 3624, 3627, 3627, 3720, 3720, 3723, 3723], "q = (1/2, 1/2, 0)": [56, 56, 64, 64, 66, 66, 70, 70, 98, 98, 105, 105, 112, 112, 113, 113, 130, 130, 133, 133, 137, 137, 139, 139, 151, 151, 155, 155, 156, 156, 159, 159, 162, 162, 172, 172, 173, 173, 180, 180, 184, 184, 187, 187, 188, 188, 206, 206, 220, 220, 222, 222, 224, 224, 230, 230, 239, 239, 244, 244, 256, 256, 259, 259, 300, 300, 307, 307, 317, 317, 326, 326, 373, 373, 377, 377, 386, 386, 388, 388, 390, 390, 399, 399, 406, 406, 413, 413, 417, 417, 425, 425, 488, 488, 492, 492, 503, 503, 507, 507, 518, 518, 526, 526, 554, 554, 556, 556, 580, 580, 582, 582, 601, 601, 603, 603, 610, 610, 612, 612, 623, 623, 624, 624, 683, 683, 684, 684, 827, 827, 827, 827, 936, 936, 937, 937, 978, 978, 980, 980, 1045, 1045, 1050, 1050, 1054, 1054, 1060, 1060, 1066, 1066, 1069, 1069, 1078, 1078, 1080, 1080, 1086, 1086, 1088, 1088, 1173, 1173, 1176, 1176, 1229, 1229, 1243, 1243, 1253, 1253, 1266, 1266, 1644, 1644, 1646, 1646, 3103, 3103, 3104, 3104, 3389, 3389, 3390, 3390, 3626, 3626, 3626, 3626, 3719, 3719, 3720, 3720], "q = (1/2, 1/2, 1/2)": [58, 58, 65, 65, 65, 65, 69, 69, 98, 98, 104, 104, 113, 113, 113, 113, 130, 130, 133, 133, 138, 138, 139, 139, 150, 150, 155, 155, 156, 156, 158, 158, 163, 163, 172, 172, 176, 176, 177, 177, 182, 182, 187, 187, 190, 190, 205, 205, 220, 220, 220, 220, 226, 226, 229, 229, 239, 239, 244, 244, 256, 256, 259, 259, 303, 303, 303, 303, 321, 321, 324, 324, 375, 375, 376, 376, 386, 386, 387, 387, 393, 393, 398, 398, 407, 407, 412, 412, 416, 416, 425, 425, 489, 489, 490, 490, 503, 503, 508, 508, 520, 520, 524, 524, 554, 554, 556, 556, 581, 581, 581, 581, 602, 602, 603, 603, 610, 610, 612, 612, 624, 624, 624, 624, 684, 684, 684, 684, 827, 827, 827, 827, 936, 936, 937, 937, 978, 978, 980, 980, 1047, 1047, 1049, 1049, 1057, 1057, 1060, 1060, 1064, 1064, 1067, 1067, 1079, 1079, 1079, 1079, 1086, 1086, 1089, 1089, 1174, 1174, 1176, 1176, 1233, 1233, 1236, 1236, 1260, 1260, 1262, 1262, 1644, 1644, 1646, 1646, 3103, 3103, 3103, 3103, 3390, 3390, 3390, 3390, 3626, 3626, 3626, 3626, 3719, 3719, 3720, 3720], "q = (0, 1/2, 0)": [61, 61, 62, 62, 91, 91, 95, 95, 98, 98, 99, 99, 102, 102, 117, 117, 134, 134, 138, 138, 139, 139, 142, 142, 144, 144, 149, 149, 154, 154, 156, 156, 162, 162, 170, 170, 174, 174, 181, 181, 184, 184, 189, 189, 191, 191, 205, 205, 218, 218, 225, 225, 231, 231, 232, 232, 235, 235, 240, 240, 254, 254, 260, 260, 302, 302, 305, 305, 314, 314, 322, 322, 373, 373, 376, 376, 384, 384, 388, 388, 392, 392, 399, 399, 402, 402, 411, 411, 422, 422, 425, 425, 487, 487, 493, 493, 500, 500, 507, 507, 518, 518, 528, 528, 553, 553, 557, 557, 582, 582, 584, 584, 600, 600, 605, 605, 608, 608, 610, 610, 623, 623, 626, 626, 683, 683, 685, 685, 826, 826, 828, 828, 936, 936, 937, 937, 978, 978, 980, 980, 1047, 1047, 1051, 1051, 1053, 1053, 1056, 1056, 1064, 1064, 1070, 1070, 1079, 1079, 1083, 1083, 1085, 1085, 1093, 1093, 1171, 1171, 1179, 1179, 1232, 1232, 1240, 1240, 1254, 1254, 1263, 1263, 1644, 1644, 1646, 1646, 3102, 3102, 3102, 3102, 3390, 3390, 3390, 3390, 3626, 3626, 3626, 3626, 3720, 3720, 3720, 3720], "q = (0, 1/2, 1/2)": [62, 62, 62, 62, 93, 93, 94, 94, 97, 97, 98, 98, 103, 103, 118, 118, 133, 133, 138, 138, 139, 139, 143, 143, 143, 143, 151, 151, 152, 152, 157, 157, 161, 161, 169, 169, 177, 177, 178, 178, 183, 183, 189, 189, 194, 194, 204, 204, 219, 219, 226, 226, 229, 229, 232, 232, 235, 235, 240, 240, 255, 255, 260, 260, 304, 304, 304, 304, 315, 315, 321, 321, 373, 373, 375, 375, 384, 384, 391, 391, 391, 391, 399, 399, 403, 403, 410, 410, 422, 422, 425, 425, 488, 488, 491, 491, 500, 500, 507, 507, 519, 519, 527, 527, 554, 554, 557, 557, 582, 582, 584, 584, 601, 601, 604, 604, 609, 609, 609, 609, 624, 624, 625, 625, 683, 683, 685, 685, 827, 827, 828, 828, 936, 936, 936, 936, 978, 978, 980, 980, 1048, 1048, 1051, 1051, 1054, 1054, 1055, 1055, 1063, 1063, 1069, 1069, 1081, 1081, 1081, 1081, 1088, 1088, 1091, 1091, 1171, 1171, 1178, 1178, 1234, 1234, 1237, 1237, 1259, 1259, 1259, 1259, 1644, 1644, 1646, 1646, 3102, 3102, 3102, 3102, 3390, 3390, 3390, 3390, 3626, 3626, 3626, 3626, 3719, 3719, 3720, 3720]}, "dispersion_cm-1": {"(ζ, 0, 0)": {"ζ = 0": [0, 0, 0, 40, 43, 49, 55, 63, 69, 71, 91, 94, 104, 106, 109, 112, 113, "…", 3628, 3721, 3721, 3722, 3725], "ζ = 1/4*": [23, 34, 40, 41, 45, 53, 56, 57, 65, 68, 95, 97, 102, 105, 106, "…", 3628, 3721, 3721, 3722, 3723], "ζ = 1/2": [36, 39, 49, 50, 54, 57, 58, 59, 78, 79, 81, 82, 97, 103, 109, "…", 3628, 3720, 3721, 3722, 3722]}, "(0, ζ, 0)": {"ζ = 0": [0, 0, 0, 40, 43, 49, 55, 63, 69, 71, 91, 94, 104, 106, 109, 112, 113, "…", 3628, 3720, 3721, 3722, 3725], "ζ = 1/4*": [18, 23, 47, 61, 63, 65, 74, 75, 92, 95, 103, 105, 109, 112, 114, "…", 3627, 3719, 3721, 3721, 3722], "ζ = 1/2": [61, 61, 62, 62, 91, 91, 95, 95, 98, 98, 99, 99, 102, 102, 117, 117, 134, 134, 138, 138, 139, 139, 142, 142, 144, 144, 149, 149, 154, 154, "…", 3390, 3390, 3626, 3626, 3626, 3626, 3720, 3720, 3720, 3720]}, "(0, 0, ζ)": {"ζ = 0": [0, 0, 0, 40, 43, 49, 55, 63, 69, 71, 91, 94, 104, 106, 109, 112, 113, "…", 3625, 3627, 3627, 3721, 3721, 3725, 3725], "ζ = 1/4*": [14, 15, 17, 37, 39, 45, 56, 62, 70, 71, 91, 93, 104, 105, 109, "…", 3625, 3627, 3627, 3721, 3721, 3725, 3725], "ζ = 1/2": [27, 27, 28, 28, 33, 33, 60, 60, 71, 71, 92, 92, 104, 104, 110, 110, 118, 118, 125, 125, 135, 135, 143, 143, 150, 150, 152, 152, 153, 153, "…", 3381, 3381, 3625, 3625, 3627, 3627, 3721, 3721, 3725, 3725]}}, "density_of_states": {"bin_width_cm-1": 200, "percent_of_modes": [24, 20, 16, 7, 6, 13, 4, 0, 2, 0, 0, 0, 0, 0, 0, 2, 2, 0, 4]}, "mean_frequency_cm-1": 783, "mean_frequency_by_element_cm-1": {"Hf": 156, "H": 1646, "P": 654, "O": 498}, "debye_temperature_of_the_mean_frequency_K": 1502, "widest_gap_cm-1": 1449, "branch_groups": [{"branches": 64, "range_cm-1": [0, 280], "kinetic_energy_percent": {"O": 70, "Hf": 16}}, {"branches": 28, "range_cm-1": [300, 428], "kinetic_energy_percent": {"O": 76, "H": 14}}, {"branches": 16, "range_cm-1": [477, 561], "kinetic_energy_percent": {"O": 47, "H": 38, "P": 14}}, {"branches": 16, "range_cm-1": [577, 626], "kinetic_energy_percent": {"O": 60, "P": 27, "H": 12}}, {"branches": 4, "range_cm-1": [683, 729], "kinetic_energy_percent": {"H": 83, "O": 15}}, {"branches": 4, "range_cm-1": [794, 861], "kinetic_energy_percent": {"H": 88, "O": 10}}, {"branches": 4, "range_cm-1": [935, 948], "kinetic_energy_percent": {"O": 72, "P": 26}}, {"branches": 4, "range_cm-1": [967, 984], "kinetic_energy_percent": {"O": 83, "P": 15}}, {"branches": 32, "range_cm-1": [1035, 1292], "kinetic_energy_percent": {"O": 52, "P": 25, "H": 23}}, {"branches": 4, "range_cm-1": [1638, 1646], "kinetic_energy_percent": {"H": 93}}, {"branches": 4, "range_cm-1": [3095, 3161], "kinetic_energy_percent": {"H": 94}}, {"branches": 4, "range_cm-1": [3367, 3390], "kinetic_energy_percent": {"H": 94}}, {"branches": 4, "range_cm-1": [3624, 3628], "kinetic_energy_percent": {"H": 95}}, {"branches": 4, "range_cm-1": [3719, 3725], "kinetic_energy_percent": {"H": 94}}], "zero_point_energy_meV_per_atom": 145.6, "vibrational_free_energy_meV_per_atom": {"50 K": 145, "100 K": 144, "200 K": 137, "298 K": 124, "600 K": 58, "1000 K": -76}, "vibrational_entropy_J_per_K_mol_atoms": {"50 K": 1.3, "100 K": 4.1, "200 K": 9.9, "298 K": 14.9, "600 K": 26.7, "1000 K": 37.2}, "isochoric_heat_capacity_J_per_K_mol_atoms": {"50 K": 2.4, "100 K": 6.0, "200 K": 11.0, "298 K": 14.2, "600 K": 19.2, "1000 K": 21.6}, "isochoric_specific_heat_at_298_K_J_per_g_K": 0.583, "mean_on_site_force_constant_N_per_m": {"Hf": 423, "H": 259, "P": 1050, "O": 421}, "rms_displacement_along_one_axis_at_298_K_Å": null, "rms_displacement_along_one_axis_at_0_K_Å": null, "rms_displacement_by_axis_at_298_K_Å": null}, "ground_state": {"method": "r²SCAN+rVV10", "program": "dft", "energy_above_hull_meV_per_atom": 0, "magnetic_order": "none"}, "notes_on_the_results": {"notes": ["No mode is imaginary at the wavevectors that were calculated. Between them the interpolation dips to 12i cm⁻¹ in a few modes, which is probably its own error.", "The optical frequencies at Γ are without the shift of the longitudinal modes, which takes none above the highest.", "The zone's boundary is listed only where a wave doubles the cell. The softest mode there has 48% of its kinetic energy on Hf, 36% on O and 16% on P, and moves the atoms mostly along b.", "The displacements are unsettled and may be far off, and the sums at 50 to 200 K are less sure than the rest, since they rest on the longest waves, which the interpolation makes too soft.", "The dispersion's lines are in the reciprocal axes of the conventional cell, and run from Γ up to the wave that doubles the primitive cell. A point with * is interpolated, which is least sure for the lowest branches, and can make a real mode imaginary. At ζ = 0 the longitudinal modes have their shift for that direction. Here the interpolation may well make the lowest modes too soft. Only the lowest and the highest modes are listed, and … stands for the rest."]}, "run_times": {"this_property": ["r²SCAN+rVV10 single point, 434 runs: from 12 s (64 atoms, 32 k-points) to 3.0 min (128 atoms, 16 k-points) on 16 vCPUs, summing to 5.2 h.", "r²SCAN DFPT permittivity and Born charges with their ground state (64 atoms, 18 k-points, further k-points of its own for the field's response): 27 s on 16 vCPUs (AMD EPYC).", "A run: 23 s on 4 vCPUs (AMD EPYC).", "phonopy, phonon density of states from given force constants (64 atoms): 5 s on 4 vCPUs (AMD EPYC).", "phonopy, phonon dispersion from given force constants (64 atoms): 4 s on 4 vCPUs (AMD EPYC).", "Together these used 83 vCPU-hours."]}}